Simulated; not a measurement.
{"material": "amorphous SiO₂/largely crystalline HfO₂ with an oxide layer of 75% Nb and 25% Mo", "family": "dipole layers between amorphous silica and largely crystalline hafnia", "design": {"dopant": "Mo", "codopant": "Nb", "share": 75}, "added_cations_1e14_per_cm2": {"Mo": 1.81, "Nb": 5.44}, "method": "Learned potentials made this structure. NEP89 quenched the two films, and PET-MAD relaxed them, and then, with every mass set to 25 u, melted the middle of the stack at 5000 K, held it at 3200 K for 4.5 ps, cooled it to 1400 K in 9 ps and then to 100 K, and relaxed it. r²SCAN at 500 eV (PAW, Γ point, dipole correction) then relaxed it for up to 12 steps, towards 0.12 eV/Å. Atoms tagged 0 stayed where the potentials put them, and those tagged 2 moved as one body. The undoped stacks' and crystalline oxides' values were calculated beforehand in the DFT code, with the same PAW files. A threshold shift is the vacuum step of a blank, which is the same stack with a layer of HfO₂, less this stack's.", "check_against_measurements": "This method missed its check: for six elements, differences between mean shifts were 0.32 V off, where 0.25 was allowed and predicting no change gives 0.44. That supports a large change's direction, and not its size. The other quantities are unchecked. No measured shift was compared for Mo. No measured shift was compared for Nb.", "limits": "There is no silicon channel, gate metal or fixed charge, and the layer was put at the interface by hand. The potentials have no explicit long-range electrostatics. PET-MAD's energies favour large dipoles more than r²SCAN's do, so it probably exaggerates differences between layers. The slab's free faces can set its gap. The melt's height is fixed by an assumed volume for each oxide, which the added thickness mostly repeats.", "note": "This is one small glass. Its step scatters from glass to glass by 0.6 to 1.2 V, depending on the layer, so only the mean of many is a prediction. A state's shares are as the DFT code divides it among the atoms, and another division would give other shares.", "zero_of_the_shifts": "The blank only adds HfO₂ to HfO₂, which should shift nothing, yet its vacuum step lies 0.26 ± 0.05 V from that of the stack with no layer, for an unknown cause. So the zero of these shifts is unsure by about that much, and those from the blank were mostly more negative than the measured ones. This layer's mean shift is negative from the blank and positive from the stack with no layer, so the calculation doesn't show which way it moves a threshold.", "threshold_shift_of_all_cells_V": {"mean": -0.178, "standard_error": 0.065, "cells": 124, "mean_from_the_stack_with_no_layer": 0.084}, "r2SCAN": {"vacuum_step_hafnia_less_silica_eV": -1.363, "slab_gap_eV": 2.464, "highest_filled_state_shares": {"O": 0.95, "Si": 0.0, "Hf": 0.05, "Nb": 0.0, "Mo": 0.0}, "lowest_empty_state_shares": {"O": 0.38, "Si": 0.01, "Hf": 0.02, "Nb": 0.06, "Mo": 0.53}, "threshold_shift_V": 0.261, "largest_force_left_eV_per_angstrom": 0.118, "dopants": {"Mo": {"effective_coordination_number": 4.29, "oxygen_bond_angstrom": 1.806, "share_of_its_oxygens_on_Si": 0.11, "share_of_its_oxygens_on_Hf": 0.44}, "Nb": {"effective_coordination_number": 4.65, "oxygen_bond_angstrom": 1.928, "share_of_its_oxygens_on_Si": 0.3, "share_of_its_oxygens_on_Hf": 0.26}}, "Si_O_Si_bridges": 44, "oxygens_on_one_Si": 8, "O_O_bonds": 0}, "structure_from_the_learned_potentials": {"cell_angstrom": [10.5, 10.5, 30.0], "elements": "O Si O Si O O Si Si O Si O Si O O O O Si O O O O Si Si O O O Si O O O O O Si O O O O Si O O O O Si O O Si Si Si O O O Si O O Si O O O O O O Si Si O O O O O Si Si Si Si O O O O O Hf O Hf O Hf O O O O Hf O O O Hf O O O Hf Hf O O O O O Hf O O O Hf O O O O O Hf Hf Hf Hf Hf Hf O O Hf O O O O Hf Hf O Hf O O Hf O Hf O O O O Hf Hf Hf O O O O Nb O O O O O O O O Nb O O O O O O Nb O O Nb Mo Nb Mo O O O O Nb O", "tags": "11000111100000111010100001100110101010001001010000001100100111111111110012121112111122121221121111122122122212211212212221221212222211112212121111111111111111111111111111111", "positions_angstrom": [[8.746, 7.546, 14.533], [6.961, 1.436, 12.719], [5.775, 4.204, 5.531], [0.482, 7.724, 6.174], [7.397, 4.171, 7.54], [2.85, 3.588, 9.894], [5.923, 0.953, 10.03], [3.628, 8.665, 13.417], [5.787, 1.096, 11.638], [7.151, 4.893, 6.094], [1.87, 5.605, 8.409], [2.647, 4.184, 8.42], [4.549, 8.046, 6.432], [10.038, 4.964, 7.405], [6.623, 2.36, 9.55], [5.386, 6.217, 11.116], [5.675, 7.21, 9.876], [0.224, 9.252, 5.63], [7.225, 7.795, 9.867], [6.677, 8.81, 7.545], [5.076, 4.009, 16.991], [1.114, 0.074, 6.082], [10.056, 5.0, 5.774], [2.691, 8.866, 8.335], [0.391, 0.531, 7.45], [1.468, 4.622, 11.845], [2.712, 3.626, 11.5], [0.072, 7.45, 7.749], [1.223, 1.496, 5.301], [10.303, 5.78, 9.948], [2.734, 2.056, 11.978], [8.544, 4.627, 5.27], [3.553, 9.62, 9.533], [0.797, 4.043, 5.294], [0.479, 0.944, 11.974], [3.434, 2.932, 5.585], [7.012, 10.315, 9.76], [5.918, 7.465, 7.063], [4.088, 4.281, 7.684], [10.306, 6.548, 5.292], [3.521, 7.149, 12.775], [8.363, 1.619, 7.635], [0.286, 5.98, 8.43], [9.931, 3.425, 11.097], [2.669, 10.062, 6.135], [8.551, 6.339, 13.405], [9.507, 0.617, 8.258], [7.537, 9.067, 8.89], [5.611, 6.534, 8.355], [2.092, 7.518, 6.122], [8.942, 9.605, 8.362], [4.738, 3.371, 6.488], [8.377, 1.732, 12.004], [9.775, 1.202, 9.739], [7.131, 2.637, 8.025], [1.788, 3.089, 7.547], [9.743, 5.919, 12.398], [5.706, 2.26, 7.258], [6.842, 6.506, 6.126], [5.363, 5.518, 13.897], [4.537, 0.434, 9.323], [9.785, 1.809, 11.223], [4.553, 5.881, 12.495], [2.714, 9.922, 12.89], [3.922, 4.425, 12.184], [7.581, 8.301, 18.355], [4.576, 8.437, 10.05], [2.377, 10.254, 10.461], [2.075, 0.553, 11.852], [10.464, 4.934, 11.335], [1.808, 2.898, 5.91], [3.081, 8.616, 6.77], [3.788, 0.02, 19.227], [2.022, 9.062, 24.726], [0.358, 0.384, 19.19], [5.522, 9.059, 24.722], [5.533, 5.575, 21.052], [0.247, 6.976, 20.593], [8.876, 8.077, 20.668], [3.773, 2.662, 24.288], [2.114, 2.77, 20.877], [3.793, 1.563, 20.594], [2.011, 9.624, 17.236], [9.869, 7.118, 16.941], [3.775, 4.132, 22.898], [7.274, 4.13, 22.906], [5.586, 4.234, 19.11], [2.031, 6.618, 24.671], [0.538, 10.343, 14.785], [0.272, 4.134, 22.91], [7.272, 2.657, 24.293], [7.407, 0.042, 13.495], [7.341, 3.028, 18.988], [9.022, 6.618, 24.678], [3.723, 6.818, 20.554], [0.275, 1.728, 20.663], [3.812, 5.35, 19.193], [0.264, 8.39, 19.126], [1.996, 5.536, 21.044], [2.026, 3.81, 24.718], [7.276, 1.405, 22.707], [5.616, 9.624, 19.056], [3.781, 6.66, 22.712], [0.265, 1.408, 22.712], [7.278, 0.255, 19.053], [5.525, 5.249, 23.194], [0.27, 9.38, 22.913], [7.275, 6.658, 22.716], [0.243, 3.15, 19.22], [3.771, 9.38, 22.906], [9.02, 3.809, 24.726], [8.973, 4.192, 19.409], [2.025, 4.208, 19.42], [3.774, 7.911, 24.299], [1.935, 9.511, 19.508], [0.272, 7.913, 24.306], [9.022, 5.25, 23.202], [2.024, 8.064, 20.968], [5.524, 1.366, 24.658], [7.273, 7.91, 24.302], [3.771, 1.405, 22.707], [9.016, 0.265, 20.996], [7.275, 9.377, 22.908], [5.524, 6.616, 24.672], [9.127, 9.637, 19.246], [0.271, 2.662, 24.296], [5.572, 0.266, 21.009], [5.523, 10.494, 23.189], [0.274, 6.66, 22.721], [9.02, 9.061, 24.73], [2.021, 10.497, 23.195], [5.52, 3.808, 24.719], [7.236, 6.864, 20.574], [2.032, 0.286, 21.112], [5.452, 2.813, 20.612], [9.061, 5.543, 20.999], [2.021, 1.37, 24.663], [9.021, 10.497, 23.196], [7.249, 1.656, 20.569], [2.026, 5.25, 23.196], [3.596, 2.798, 18.82], [9.019, 1.367, 24.669], [0.444, 5.683, 18.994], [7.228, 5.526, 19.101], [5.647, 3.895, 14.959], [5.523, 8.037, 20.268], [9.738, 2.226, 15.391], [8.14, 4.903, 14.075], [6.342, 2.614, 13.642], [4.868, 8.78, 17.272], [9.542, 10.308, 17.103], [1.928, 4.26, 17.317], [1.724, 1.654, 16.614], [8.068, 7.492, 16.618], [3.966, 3.152, 14.947], [3.347, 8.585, 15.016], [7.302, 5.938, 16.36], [8.962, 2.787, 20.917], [7.382, 7.217, 12.644], [3.122, 7.889, 18.771], [3.545, 2.558, 16.831], [9.414, 4.408, 17.342], [6.846, 8.757, 15.622], [8.89, 3.926, 15.617], [3.159, 8.367, 16.865], [7.013, 8.748, 13.815], [0.186, 0.783, 16.121], [4.536, 1.154, 16.824], [0.103, 5.03, 15.229], [7.222, 3.214, 15.93], [5.224, 8.963, 13.262], [0.697, 5.64, 16.864], [2.235, 6.805, 16.562]]}, "structure_after_r2SCAN": {"cell_angstrom": [10.5, 10.5, 30.0], "elements": "O Si O Si O O Si Si O Si O Si O O O O Si O O O O Si Si O O O Si O O O O O Si O O O O Si O O O O Si O O Si Si Si O O O Si O O Si O O O O O O Si Si O O O O O Si Si Si Si O O O O O Hf O Hf O Hf O O O O Hf O O O Hf O O O Hf Hf O O O O O Hf O O O Hf O O O O O Hf Hf Hf Hf Hf Hf O O Hf O O O O Hf Hf O Hf O O Hf O Hf O O O O Hf Hf Hf O O O O Nb O O O O O O O O Nb O O O O O O Nb O O Nb Mo Nb Mo O O O O Nb O", "tags": "11000111100000111010100001100110101010001001010000001100100111111111110012121112111122121221121111122122122212211212212221221212222211112212121111111111111111111111111111111", "positions_angstrom": [[8.643, 7.335, 14.623], [6.986, 1.411, 12.741], [5.775, 4.204, 5.531], [0.482, 7.724, 6.174], [7.397, 4.171, 7.54], [2.832, 3.569, 9.881], [5.935, 0.954, 10.044], [3.66, 8.62, 13.336], [5.809, 1.086, 11.653], [7.151, 4.893, 6.094], [1.87, 5.605, 8.409], [2.647, 4.184, 8.42], [4.549, 8.046, 6.432], [10.038, 4.964, 7.405], [6.632, 2.359, 9.551], [5.414, 6.202, 11.076], [5.687, 7.217, 9.864], [0.224, 9.252, 5.63], [7.24, 7.79, 9.854], [6.677, 8.81, 7.545], [5.181, 3.902, 16.952], [1.114, 0.074, 6.082], [10.056, 5.0, 5.774], [2.691, 8.866, 8.335], [0.391, 0.531, 7.45], [1.467, 4.587, 11.851], [2.72, 3.611, 11.488], [0.072, 7.45, 7.749], [1.223, 1.496, 5.301], [10.305, 5.748, 9.949], [2.752, 2.045, 11.963], [8.544, 4.627, 5.27], [3.565, 9.624, 9.522], [0.797, 4.043, 5.294], [0.508, 0.913, 11.979], [3.434, 2.932, 5.585], [7.017, 10.312, 9.763], [5.918, 7.465, 7.063], [4.088, 4.281, 7.684], [10.306, 6.548, 5.292], [3.511, 7.13, 12.666], [8.363, 1.619, 7.635], [0.286, 5.98, 8.43], [9.94, 3.379, 11.096], [2.669, 10.062, 6.135], [8.499, 6.204, 13.411], [9.507, 0.617, 8.258], [7.537, 9.067, 8.89], [5.611, 6.534, 8.355], [2.092, 7.518, 6.122], [8.942, 9.605, 8.362], [4.738, 3.371, 6.488], [8.413, 1.662, 12.016], [9.804, 1.175, 9.737], [7.131, 2.637, 8.025], [1.788, 3.089, 7.547], [9.716, 5.813, 12.423], [5.706, 2.26, 7.258], [6.842, 6.506, 6.126], [5.414, 5.569, 13.802], [4.547, 0.442, 9.332], [9.807, 1.764, 11.225], [4.57, 5.865, 12.439], [2.809, 9.921, 12.831], [3.937, 4.416, 12.131], [7.466, 8.163, 18.342], [4.592, 8.446, 10.041], [2.376, 10.25, 10.431], [2.107, 0.543, 11.827], [10.466, 4.889, 11.33], [1.808, 2.898, 5.91], [3.081, 8.616, 6.77], [3.819, -0.11, 19.055], [2.069, 8.995, 24.534], [0.396, 0.292, 18.99], [5.569, 8.993, 24.53], [5.626, 5.486, 20.84], [0.29, 6.874, 20.406], [8.93, 7.996, 20.51], [3.82, 2.596, 24.096], [2.176, 2.692, 20.71], [3.832, 1.468, 20.389], [1.993, 9.586, 17.103], [9.532, 6.705, 16.96], [3.822, 4.065, 22.706], [7.321, 4.064, 22.714], [5.665, 4.165, 18.967], [2.078, 6.552, 24.479], [0.702, 10.03, 14.682], [0.319, 4.068, 22.718], [7.319, 2.591, 24.101], [7.404, -0.015, 13.494], [7.402, 2.961, 18.846], [9.069, 6.551, 24.486], [3.753, 6.727, 20.38], [0.329, 1.633, 20.481], [3.861, 5.241, 19.037], [0.299, 8.278, 18.943], [2.026, 5.451, 20.851], [2.073, 3.744, 24.526], [7.323, 1.339, 22.515], [5.669, 9.524, 18.889], [3.828, 6.593, 22.52], [0.312, 1.342, 22.52], [7.331, 0.172, 18.858], [5.572, 5.182, 23.002], [0.317, 9.314, 22.721], [7.322, 6.592, 22.524], [0.312, 3.044, 19.057], [3.818, 9.313, 22.714], [9.067, 3.742, 24.534], [9.05, 4.093, 19.237], [2.088, 4.1, 19.238], [3.821, 7.844, 24.107], [1.955, 9.423, 19.343], [0.319, 7.847, 24.114], [9.069, 5.183, 23.01], [2.067, 7.985, 20.802], [5.571, 1.299, 24.466], [7.32, 7.844, 24.11], [3.818, 1.338, 22.515], [9.07, 0.185, 20.801], [7.322, 9.311, 22.716], [5.571, 6.549, 24.48], [9.155, 9.525, 19.072], [0.318, 2.595, 24.104], [5.627, 0.176, 20.805], [5.57, 10.427, 22.997], [0.321, 6.594, 22.529], [9.067, 8.994, 24.538], [2.068, 10.43, 23.003], [5.567, 3.741, 24.527], [7.28, 6.811, 20.346], [2.057, 0.211, 20.919], [5.486, 2.71, 20.422], [9.098, 5.466, 20.805], [2.068, 1.303, 24.471], [9.068, 10.431, 23.004], [7.299, 1.57, 20.38], [2.072, 5.184, 23.004], [3.598, 2.662, 18.616], [9.066, 1.3, 24.477], [0.47, 5.551, 18.814], [7.324, 5.484, 18.84], [5.88, 4.035, 14.98], [5.501, 7.951, 20.118], [9.84, 1.842, 15.242], [8.067, 4.761, 14.074], [6.454, 2.617, 13.656], [4.837, 8.641, 17.139], [9.641, 10.039, 16.952], [1.94, 4.187, 17.119], [1.841, 1.544, 16.375], [7.787, 7.182, 16.608], [4.167, 3.271, 14.87], [3.299, 8.506, 14.919], [6.724, 5.827, 16.115], [9.019, 2.708, 20.741], [7.451, 7.2, 12.608], [3.078, 7.72, 18.587], [3.653, 2.465, 16.602], [9.508, 4.09, 17.144], [6.949, 8.733, 15.668], [9.069, 3.565, 15.427], [3.12, 8.271, 16.742], [7.064, 8.685, 13.835], [0.377, 0.466, 16.028], [4.64, 1.061, 16.593], [0.091, 4.865, 15.041], [7.372, 3.124, 15.922], [5.27, 8.862, 13.303], [0.662, 5.495, 16.699], [2.041, 6.79, 16.383]]}, "run_times": ["melt and quench of 2 cells with the learned potential PET-MAD, 64 runs (173 atoms): 2,499 to 8,274 s each on 4 vCPUs (AMD EPYC, Intel Xeon).", "r²SCAN relaxation, 127 runs (173 atoms): 129 to 1,338 s each on 16 vCPUs (AMD EPYC, Intel Xeon).", "HSE06 single point, 4 runs (173 atoms): 445 to 1,099 s each on 16 vCPUs (AMD EPYC, Intel Xeon)."]}